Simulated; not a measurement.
{"formula": "HgZnS2", "space_group": "P-4m2", "property": "surface energy and band edges", "of": {"face": "(1 0 0)", "terminations": ["ZnS, with HgS at 1.98 Å beneath it as cut", "HgS, with ZnS at 1.98 Å beneath it as cut"]}, "method": {"name": "r²SCAN on a slab, with HSE06 for the band edges that are marked so", "program": "dft", "known_error": "In our tests on ten faces, ionisation energies were on average 0.4 eV off in HSE06 and 0.8 in r²SCAN, and up to 1.1 and 1.7 too low (MgO), and seven faces' affinities 0.3 and 0.4 eV off on average, and up to 0.9 and 1.2; the surface energy is untested."}, "notes": ["The band edges are the crystal's own, and leave out the face's states in the gap, which either side may hold.", "The cut breaks 4.4 Hg–S (2.55 Å) and 4.4 Zn–S (2.35 Å) bonds per nm², for the two new faces together.", "The slab's two sides differ, so its energy and stress are their means, and any pair of numbers is in the order of the terminations.", "The slab is bare and stoichiometric. A learned potential (PET-OMat) chose its cut and starting positions, from which r²SCAN relaxed it, with its middle held. A reconstruction may have been missed.", "The values leave out spin–orbit coupling."], "caution": "The crystal's structure or ground state is in some doubt; see the notes after the results.", "structure": {"cell": {"a": 3.963, "c": 5.744}, "sites": [["Hg", "1a", 0, 0, 0], ["Zn", "1c", 0.5, 0.5, 0.5], ["S", "2g", 0, 0.5, 0.28]], "relaxed_in": "r²SCAN", "starting_structure": "a calculated one from the Open Quantum Materials Database", "slab": {"atoms": 24, "thickness_A": 23.8, "surface_cell": {"a": 3.96, "b": 5.74, "gamma": 90.0}}}, "values": {"mean_surface_energy_J_per_m2": 0.37, "ionisation_energy_eV": [5.77, 6.08], "electron_affinity_eV": [4.86, 5.17], "ionisation_energy_hse06_eV": [6.14, 6.46], "electron_affinity_hse06_eV": [4.61, 4.92], "filled_surface_states_above_valence_top_eV": 0.23, "mean_tensile_surface_stress_averaged_over_directions_N_per_m": 0.3, "outer_atoms_move_out_from_slab_middle_A": [{"Zn": -0.49, "S": 0.21}, {"Hg": -0.49, "S": 0.09}]}, "ground_state": {"method": "r²SCAN", "program": "dft", "energy_above_hull_meV_per_atom": 34, "magnetic_order": "none"}, "notes_on_the_results": {"notes": ["The remaining notes are on the crystal's structure and ground state.", "Learned potentials relaxed some other structures of this formula and put them higher, and DFT didn't calculate them, so one may still be lower.", "Without spin–orbit coupling, a narrow gap in r²SCAN of a compound of Sb, Te, Hg or Tl can be too wide as well as too narrow."]}, "run_times": {"this_property": ["The learned potential PET-OMat, first guess at the structure, which DFT may not use (4 atoms): 8 s on 4 vCPUs (Intel Xeon).", "The learned potential PET-OMat, screening and relaxations of candidate slabs, 3 runs (at most 128 atoms): from 42 s (1 face) to 3.0 min (12 faces) on 16 vCPUs (AMD EPYC), summing to 4.5 min.", "r²SCAN relaxation in a fixed cell, 8 runs (cell with vacuum): from 16 s (24 atoms, 16 k-points, 5 steps) to 74 s (48 atoms, 12 k-points, 6 steps) on 16 vCPUs (AMD EPYC), summing to 4.7 min.", "r²SCAN single point, 10 runs: from 12 s (8 atoms, 150 k-points) to 59 s (16 atoms, 40 k-points, cell with vacuum) on 4 vCPUs (AMD EPYC), summing to 5.0 min.", "r²SCAN single point, 6 runs (cell with vacuum): from 24 s (24 atoms, 40 k-points) to 80 s (48 atoms, 24 k-points) on 16 vCPUs (AMD EPYC), summing to 4.0 min.", "r²SCAN single point with band energies, 4 runs (cell with vacuum): from 30 s (32 atoms, 25 k-points, bands at 17 k-points) to 1.9 min (48 atoms, 24 k-points, bands at 21 k-points) on 16 vCPUs (AMD EPYC), summing to 4.5 min.", "r²SCAN single point with band energies, 2 runs (4 atoms, bands at 1 k-point): 10 s (245 k-points) and 11 s (216 k-points) on 4 vCPUs (AMD EPYC).", "HSE06 single point with band energies (4 atoms, 245 k-points, bands at 2 k-points): 20 s on 16 vCPUs (AMD EPYC).", "HSE06 single point, 3 runs (cell with vacuum): from 2.7 min (16 atoms, 15 k-points) to 7.0 min (28 atoms, 6 k-points) on 16 vCPUs (AMD EPYC), summing to 13 min.", "Together these used 8.5 vCPU-hours.", "These runs were for 4 cuts of its faces together."]}}